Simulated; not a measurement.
{"formula": "W5Si3", "space_group": "I4/mcm", "property": "a calculation that gave no result", "of": {"calculation": "a search for hops in a learned potential", "settings": {"ion": "W", "by": "vacancy"}}, "method": {"name": "a search for hops in a learned potential, for the crystal as relaxed in r²SCAN", "program": "UPET 0.3.1, and the DFT code"}, "structure": {"cell": {"a": 9.618, "c": 4.941}, "sites": [["W", "4b", 0, 0.5, 0.25], ["W", "16k", 0.0755, 0.2236, 0], ["Si", "4a", 0, 0, 0.25], ["Si", "8h", 0.1678, 0.6678, 0]], "relaxed_in": "r²SCAN", "starting_structure": "a calculated one from the Materials Project"}, "ground_state": {"method": "r²SCAN", "program": "dft", "energy_above_hull_meV_per_atom": 20, "magnetic_order": "none"}, "notes_on_the_results": {"notes": ["No barrier is given for W by vacancies in all three directions, since the lowest path that was found between W's own sites needs a hop of 3.19 Å, while Si's lie 2.53 Å from them, so that a cycle of jumps through those, which isn't tried, may be lower. So DFT had no sound path to calculate. The search ran in the learned potential PET-MAD, in a supercell of 48 atoms that repeats every 9.6 Å, with the crystal's lattice held. The vacancy and its saddles were then relaxed again in a cell of 288 atoms (16.9 Å), whose energies are given. The vacancy is lowest at W1. It is 0.34 eV higher at W2. Energies are counted from the vacancy's lowest form. The vacancy's lowest hops are one from W1 to W1, of 2.47 Å along c, with its saddle at 2.78 eV; one from W2 to W2, of 2.73 Å along ⟨110⟩, at 3.16 eV; one from W1 to W2, of 3.02 Å, at 3.60 eV; one from W2 to W2, of 2.87 Å in the bc plane, at 4.00 eV; one from W2 to W2, of 3.19 Å, at 4.18 eV. Of 10 candidate hops, 5 were followed to a saddle. As the potential relaxes them, without DFT, the hops that it followed to a saddle cross the crystal in all three directions at 4.18 eV, which fails a check and may be far off. That figure doesn't count as a value. Every barrier, place, length and energy here, but the perfect crystal's, comes from structures that the learned potential relaxed and DFT didn't. In the supercell the potential has 2.98 eV for the saddle that limits its own easiest path, and on the same structures, with no atom moved, a second potential, PET-OMat, has 2.34 eV."]}, "run_times": {"this_calculation": ["The learned potential PET-MAD, relaxations and nudged elastic bands for a vacancy's hops (47 atoms, at least 5 paths, minima and saddles relaxed again with 287 atoms): 4.2 min on 16 vCPUs (Intel Xeon)."]}}